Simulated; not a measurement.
{"subject": "Diffusion of one Pt adatom on Ta(100)", "series": ["Adatoms on Ta(100), in which the adatom changes", "Pt adatoms on metals' bcc (100) faces, in which the substrate's metal changes"], "substrate": "The cell has Ta₉₆ and one adatom, in 13.18 × 13.18 Å at 90°, and is 23.7 Å high. It was cut from the bcc crystal (a = 3.294 Å in r²SCAN+rVV10), and its lowest 32 atoms are held. The clean slab was relaxed in each semilocal method, also from one random shake, which found nothing lower by over 0.02 eV. No other reconstruction was tried, whatever the real face does.", "method": {"r²SCAN+rVV10": "Plane-wave PAW in the DFT code, with a cutoff of 570 eV (the middle of a smooth one), 3 × 3 k-points centred on Γ, Gaussian smearing of 0.15 eV extrapolated to zero, and a dipole correction. Sites and saddles were run without spin, unless a test of each found a lower magnetic state. Each site and saddle is converged to 0.03 eV/Å on DFT's own forces, and each saddle's DFT curvature along its path is negative or nearly zero, unless a doubt says otherwise. Forces had an SCF tolerance of 1e-6 eV an atom, which is looser than the default. Each energy had the default, and the program's search for lower electronic states.", "PBEsol": "Converged in the same way at its own lattice constant (-0.4%), with a cutoff of 420 eV. Its points began at r²SCAN+rVV10's, and it had no search of its own for other sites or paths.", "RPBE": "Converged in the same way at its own lattice constant (+1.4%), with a cutoff of 420 eV. Its points began at r²SCAN+rVV10's, and it had no search of its own for other sites or paths.", "search": "The learned potential PET-MAD-S v1.6.0 and then PET-OMAD-S v1.0.0, corrected to this case's 20 r²SCAN+rVV10 points, proposed the structures. From 5 unlike places it found 1 site and traced 1 path between sites, and 2 exchanges with one surface atom, of which DFT followed the lowest if it came within about 0.6 eV of the hops. Every energy here is DFT's, but which sites a saddle joins, and the stability of each point in other directions, rest on that corrected potential.", "left_out": "The energies have no zero-point or thermal part, and no spin–orbit coupling. The cell is neutral, and the surface has no defects but those named."}, "known_errors": ["Against 87 measured barriers on flat faces, mostly of metals, r²SCAN+rVV10's median error is 26% (0.08 eV), more often too high than too low, which misses our mark of 20%. Between cases that share an adatom or a substrate and differ by over 0.1 eV, it has the right order in 169 of 186 pairs, with a mean error of 47% of the mean difference. The measurements have errors too, and those of different laboratories sometimes differ severalfold. On the 67 that all three have, the median errors are 25% in r²SCAN+rVV10, 26% in PBEsol and 19% in RPBE.", "Against 26 measured adsorption energies of metal atoms, nearly all on metals, r²SCAN+rVV10's median error is 26% (0.53 eV; always guessing the measured median gives 15%), and it binds too strongly in 21. That misses our mark of 10%.", "A harder search from other starts, begun on another potential, was made for 24 random cases of this sort. It changed none of 31 barriers by over 0.03 eV, and 2 more had a value in only one of the searches. Rearranged structures are only met by chance, and it met one over 0.1 eV below the usual search's lowest in 1 of those cases. In one its lowest site was 1.6 eV (20%) higher.", "In 15 random cases on flat metals, two more layers with a finer k-mesh and more vacuum changed barriers by a mean of 0.01 eV (2% of their mean size) and at most 0.03 eV, and adsorption energies by a mean of 0.04 eV (1% or less of their mean size) and at most 0.14 eV. In 1 case the larger cell gave no barrier. In one more the two cells' lowest sites were unlike structures, 2.8 eV apart.", "In 11 random cases on flat metals, a wider cell changed barriers by a mean of 0.01 eV (3% of their mean size) and at most 0.07 eV, and adsorption energies by a mean of 0.04 eV (1% of their mean size) and at most 0.11 eV. In one more the two cells' lowest sites were unlike structures, 1.1 eV apart."], "meanings": "An adsorption energy is from the clean slab and the free atom, and is negative where the atom binds. A barrier for hopping is the highest saddle on the lowest route that was found from the adatom's lowest site to a copy of it, less that site's energy. A structure counts as rearranged, and not as a site, if an atom of the slab has left its place, or if the adatom lies over 2 Å below where it would touch the slab from above (by covalent radii). In an exchange the adatom takes a surface atom's place, and that atom becomes the adatom. Its barrier also counts from the lowest site.", "energies_eV": {"barrier for hopping, in the easiest direction": {"r²SCAN+rVV10": 1.455, "PBEsol": 1.442, "RPBE": 1.171}, "barrier for exchange with a surface atom": {"r²SCAN+rVV10": 2.015, "PBEsol": 1.903, "RPBE": 1.987}, "adsorption energy": {"r²SCAN+rVV10": -7.949, "PBEsol": -8.129, "RPBE": -6.831}, "energy after an exchange, from the adatom's lowest site": {"r²SCAN+rVV10": 1.576}}, "agreement_between_methods": ["The barrier for hopping spans 0.284 eV among these 3 methods, or 21% of their mean size.", "The adsorption energy spans 1.298 eV among these 3 methods, or 17% of their mean size.", "Of the easiest hop and exchange, the easiest hop is lower in r²SCAN+rVV10, PBEsol and RPBE.", "They agree on the sign of each energy that more than one of them gives."], "rates_per_second": {"about": "At 25, 100, 250 and 400 °C, for crossing one copy of that saddle from the site that its barrier counts from, by transition-state theory with no tunnelling or recrossing. Every method takes r²SCAN+rVV10's prefactors, which treat the adatom alone, on a held slab, as a quantum harmonic oscillator. The prefactors haven't been checked against measurements, and an error of 0.1 eV in a barrier changes a rate 49-fold at 25 °C and 5.6-fold at 400 °C.", "hopping, in the easiest direction": {"prefactor": "2.0e12, 2.0e12, 2.0e12, 2.0e12 (from vibrations of 2.5, 2.5 and 3.6 THz at the site, and 2.5 and 4.4 THz across the saddle)", "r²SCAN+rVV10": "5.0e-13, 4.4e-8, 1.9e-2, 2.5e1", "PBEsol": "8.3e-13, 6.6e-8, 2.5e-2, 3.2e1", "RPBE": "3.2e-8, 3.0e-4, 1.0e1, 3.4e3", "fastest_over_slowest": "6.3e4, 6.9e3, 5.4e2, 1.3e2"}, "exchange with a surface atom": {"prefactor": "2.0e12, 2.0e12, 2.0e12, 2.0e12 (assumed to be that for hopping in the easiest direction, so these rates may be tenfold off or more)", "r²SCAN+rVV10": "1.7e-22, 1.2e-15, 7.7e-8, 1.6e-3", "PBEsol": "1.3e-20, 3.9e-14, 9.2e-7, 1.1e-2", "RPBE": "5.1e-22, 2.9e-15, 1.4e-7, 2.6e-3", "fastest_over_slowest": "78, 33, 12, 6.9"}}, "routes_in_r²SCAN+rVV10": {"barrier for hopping, in the easiest direction": "Routes of this height span the whole plane. On the corrected potential one of them has 1 move, of 3.3 Å, and advances by (3.3, 0.0) Å.", "barrier for exchange with a surface atom": "On the corrected potential the Ta atom that is pushed out ends 4.4 Å from where the adatom was."}, "sites_and_saddles_in_r²SCAN+rVV10": {"lowest site": {"place": "a fourfold hollow", "nearest_neighbours_A": "4 Ta at 2.68, 1 Ta at 3.09", "height_over_the_clean_slab's_outermost_atom_A": 1.54, "most_displaced_atom_of_the_slab": "Ta, by 0.11 Å", "adatom's_Bader_charge_e": -1.27, "adatom's_Hirshfeld_moment_muB": 0.0, "change_in_the_work_function_eV": 0.09, "atoms_around_the_adatom_A": "Pt 0.00 0.00 0.00; Ta 1.58 -1.58 -1.48; Ta -1.58 -1.58 -1.48; Ta 1.58 1.58 -1.48; Ta -1.58 1.58 -1.48; Ta 0.00 0.00 -3.09"}, "saddle of the hop": {"energy_over_the_lowest_site_eV": 1.455, "place": "a bridge", "nearest_neighbours_A": "2 Ta at 2.50", "height_over_the_clean_slab's_outermost_atom_A": 2.07, "most_displaced_atom_of_the_slab": "Ta, by 0.15 Å", "adatom's_Bader_charge_e": -1.03, "adatom's_Hirshfeld_moment_muB": 0.0, "change_in_the_work_function_eV": 0.06, "adatom's_rough_share_of_the_motion_along_the_path": 0.97, "atoms_around_the_adatom_A": "Pt 0.00 0.00 0.00; Ta 0.00 1.56 -1.95; Ta 0.00 -1.56 -1.95; Ta -1.64 0.00 -3.58; Ta 1.64 0.00 -3.58; Ta -3.23 -1.61 -2.06; Ta -3.23 1.61 -2.06; Ta 3.23 -1.61 -2.06; Ta 3.23 1.61 -2.06"}, "saddle of the exchange": {"energy_over_the_lowest_site_eV": 2.015, "nearest_neighbours_A": "1 Ta at 2.59, 1 Ta at 2.61, 1 Ta at 2.77, 1 Ta at 2.78, 1 Ta at 2.89, 1 Ta at 2.90", "height_over_the_clean_slab's_outermost_atom_A": 0.32, "most_displaced_atom_of_the_slab": "Ta, by 2.10 Å, with its neighbours 1 Pt at 2.61, 1 Ta at 2.66, 1 Ta at 2.67, 1 Ta at 2.68, 1 Ta at 2.91 Å", "adatom's_Bader_charge_e": -1.51, "adatom's_Hirshfeld_moment_muB": 0.0, "change_in_the_work_function_eV": -0.01, "adatom's_rough_share_of_the_motion_along_the_path": 0.65, "atoms_around_the_adatom_A": "Pt 0.00 0.00 0.00; Ta 1.22 1.23 -1.92; Ta -1.78 -1.73 0.79; Ta 2.72 -0.45 -0.28; Ta -0.46 2.73 -0.28; Ta 1.05 -2.09 -1.70; Ta -2.11 1.06 -1.69; Ta -2.15 -2.13 -1.83; Ta -0.49 -0.47 -3.49; Ta 2.77 2.78 -0.34; Ta -0.61 -3.93 -0.19; Ta -3.97 -0.59 -0.19"}, "end of the exchange": {"energy_over_the_lowest_site_eV": 1.576, "nearest_neighbours_A": "1 Ta at 2.53, 1 Ta at 2.70, 2 Ta at 2.71, 1 Ta at 2.79", "height_over_the_clean_slab's_outermost_atom_A": -0.09, "most_displaced_atom_of_the_slab": "Ta, by 2.55 Å, with its neighbours 1 Pt at 2.53, 2 Ta at 2.67, 1 Ta at 2.76, 1 Ta at 3.03 Å", "place": "in the place of the atom that it pushed out", "adatom's_Bader_charge_e": -1.59, "adatom's_Hirshfeld_moment_muB": 0.0, "change_in_the_work_function_eV": -0.2, "atoms_around_the_adatom_A": "Pt 0.00 0.00 0.00; Ta -1.41 -1.41 1.56; Ta -1.61 -1.61 -1.46; Ta 1.72 -1.60 -1.36; Ta -1.60 1.72 -1.36; Ta 1.72 1.72 -1.36; Ta 0.06 0.07 -3.07; Ta -0.02 -3.24 0.21; Ta -3.24 -0.02 0.21; Ta 3.33 0.07 0.09; Ta 0.07 3.33 0.09"}}, "clean_surface": {"work_function_eV": {"r²SCAN+rVV10": 3.9, "PBEsol": 3.87, "RPBE": 3.62}, "top_layer's_d_band_centre_from_the_Fermi_level_eV": {"r²SCAN+rVV10": {"Ta": 0.92}}}, "free_atom": {"moment_muB": {"r²SCAN+rVV10": 2.0, "PBEsol": 2.0, "RPBE": 2.0}, "has_fractional_occupations_in": ["PBEsol"]}, "run_times": ["r²SCAN+rVV10 relaxation of a bulk metal in the DFT code (1 atoms): 12 s on 8 vCPUs (AMD EPYC).", "r²SCAN+rVV10 relaxation of a clean slab (96 atoms): 1,426 s on 16 vCPUs (AMD EPYC).", "search for sites and paths on the learned potential PET-MAD-S v1.6.0 (97 atoms): 262 s on 8 vCPUs (AMD EPYC).", "r²SCAN+rVV10 single points that steer the search in the DFT code, 4 runs (97 atoms): 14 to 36 s each on one H100.", "search for sites and paths on the learned potential PET-OMAD-S v1.0.0, corrected to the DFT points so far, 3 runs (97 atoms): 127 to 210 s each on 8 vCPUs (Intel Xeon).", "r²SCAN+rVV10 points that settle a minimum, and its search for lower states, in the DFT code, 2 runs (97 atoms): 101 to 105 s each on one H100.", "r²SCAN+rVV10 points that settle a saddle, and its search for lower states, in the DFT code, 2 runs (97 atoms): 94 to 106 s each on one H100.", "r²SCAN+rVV10 single point of a clean slab, with the search for lower states, in the DFT code (96 atoms): 78 s on one H100.", "r²SCAN+rVV10 states of a free atom in the DFT code (1 atoms): 323 s on 8 vCPUs (AMD EPYC).", "r²SCAN+rVV10 single points for the adatom's vibrations in the DFT code, 2 runs (97 atoms): 41 to 48 s each on one H100.", "PBEsol relaxation of a bulk metal in the DFT code (1 atoms): 8 s on 8 vCPUs (AMD EPYC).", "PBEsol relaxation of a clean slab, 2 runs (96 atoms): 50 to 502 s each on 16 vCPUs (AMD EPYC).", "PBEsol single point of a clean slab, with the search for lower states, in the DFT code (96 atoms): 601 s on 16 vCPUs (AMD EPYC).", "PBEsol states of a free atom in the DFT code (1 atoms): 16 s on 8 vCPUs (AMD EPYC).", "PBEsol points that settle a minimum, and its search for lower states, in the DFT code (97 atoms): 45 s on one H100.", "PBEsol points that settle a saddle, and its search for lower states, in the DFT code, 2 runs (97 atoms): 56 to 57 s each on one H100.", "RPBE relaxation of a bulk metal in the DFT code (1 atoms): 9 s on 8 vCPUs (AMD EPYC).", "RPBE relaxation of a clean slab, 2 runs (96 atoms): 108 to 612 s each on 16 vCPUs (AMD EPYC, Intel Xeon).", "RPBE single point of a clean slab, with the search for lower states, in the DFT code (96 atoms): 774 s on 16 vCPUs (Intel Xeon).", "RPBE states of a free atom in the DFT code (1 atoms): 24 s on 8 vCPUs (AMD EPYC).", "RPBE points that settle a minimum, and its search for lower states, in the DFT code (97 atoms): 42 s on one H100.", "RPBE points that settle a saddle, and its search for lower states, in the DFT code, 2 runs (97 atoms): 40 to 96 s each on one H100."]}